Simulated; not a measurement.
{"formula": "La2RuAgGa", "space_group": "P2_1/m", "property": "orbital make-up of the electronic states", "method": {"name": "r²SCAN, with Löwdin's projections of the states", "program": "our DFT code", "known_error": "In our tests on 61 crystals, our DFT code and VASP agreed within 0.05 eV on a centre and 1 point on a share nine times in ten, but another choice of orbitals often changes a share by 10 to 60% of itself, and typically moves a centre by 0.1 eV, or by 0.3 for an early metal's d and 0.7 for a metal's p."}, "notes": ["Our DFT code projects the states on free atoms' orbitals, made orthogonal by Löwdin's method, and our own script averages over energy, so counts and shares are approximate.", "A shell's centre is the mean energy of the middle 80% of its filled states, over all its element's atoms, and its marks are the means around their 10% and 90% points. Its count includes its share of the bonds, so a formally empty shell has one too.", "Energies are from the Fermi level, and states are counted down to −12 eV, or −17 for La 5d, Ga 4s and Ga 4p. A shell may have gaps between its marks, so its centre is a mean and needn't be a level. Weight in a distant band can pull a mark far out, and the centre too.", "Densities of states are of both spins, and are converged to about 5%, except beside narrow peaks and in dips. Those at the Fermi level are averaged over about 0.1 eV, so beside a steep edge they take in its tail.", "The rest of the states lies in shells that aren't named, such as most elements' outer s, or in no orbital, as between the atoms. Most metals' empty p shells aren't projected on, so their neighbours' counts and shares take in part of that weight.", "The d shell of La is wide enough to take in part of the neighbours' states, so its weight in the filled states and at the Fermi level can be too high.", "The f shell of La is empty in the free atom, so its count is mixed in from other states, and its weight in the filled states and at the Fermi level depends much on the projection."], "structure": {"cell": {"a": 7.638, "b": 4.283, "c": 7.942, "beta": 108.31}, "sites": [["La", "2e", 0.1369, 0.25, 0.3546], ["La", "2e", 0.2679, 0.25, 0.9546], ["Ru", "2e", 0.8643, 0.25, 0.8927], ["Ag", "2e", 0.6618, 0.25, 0.3399], ["Ga", "2e", 0.5483, 0.25, 0.6772]], "relaxed_in": "r²SCAN", "starting_structure": "a calculated one from the Alexandria database"}, "values": {"filled_shells": {"La 5d": {"electrons_per_atom": 2.1, "centre_eV": -2.03, "lower_mark_eV": -4.7, "upper_mark_eV": -0.4}, "La 4f": {"electrons_per_atom": 0.2, "centre_eV": -1.62, "lower_mark_eV": -3.5, "upper_mark_eV": -0.3}, "Ru 4d": {"electrons_per_atom": 7.4, "centre_eV": -2.08, "lower_mark_eV": -3.1, "upper_mark_eV": -1.0}, "Ag 4d": {"electrons_per_atom": 9.7, "centre_eV": -5.21, "lower_mark_eV": -5.6, "upper_mark_eV": -4.7}, "Ga 4s": {"electrons_per_atom": 1.3, "centre_eV": -6.37, "lower_mark_eV": -7.8, "upper_mark_eV": -1.9}, "Ga 4p": {"electrons_per_atom": 2.1, "centre_eV": -2.43, "lower_mark_eV": -5.5, "upper_mark_eV": -0.4}}, "states_at_the_fermi_level_per_eV_per_atom": 0.6, "mean_states_per_eV_per_atom_in_ranges_from_the_fermi_level": {"−1.5 to 0 eV": 0.67, "−0.3 to 0 eV": 0.58, "0 to 0.3 eV": 0.73, "0 to 1.5 eV": 0.8}, "shares_at_the_fermi_level_percent": {"La 5d": 42, "Ga 4p": 18, "Ru 4d": 14, "La 4f": 5, "Ga 4s": 1, "Ag 4d": 1, "the rest": 17}, "states_at_the_fermi_level_per_eV_per_atom_of_its_element": {"La 5d": 0.63, "La 4f": 0.082, "Ru 4d": 0.43, "Ag 4d": 0.043, "Ga 4s": 0.044, "Ga 4p": 0.53}}, "ground_state": {"method": "r²SCAN", "program": "our DFT code", "energy_above_hull_meV_per_atom": 93, "magnetic_order": "none"}, "notes_on_the_results": {"notes": ["Within 1.5 eV of the Fermi level the density of states, per eV and atom and averaged over about 0.1 eV, is highest (1.31) at −1.45 eV. Within 1.5 eV of the Fermi level it is lowest (0.51) at −0.75 eV."]}, "run_times": {"this_property": ["Our DFT code, r²SCAN single point with density of states (10 atoms, 200 k-points, 1,215-point k-mesh for the density of states): 63 s on 16 vCPUs (Intel Xeon)."]}}